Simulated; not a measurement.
{"formula": "LaRhC2", "space_group": "P4_1", "property": "barrier to an atom's migration", "of": {"atom": "La", "mechanism": "vacancy", "path": "the easiest that leads in all three directions"}, "method": {"name": "r²SCAN in a supercell, on paths from nudged elastic bands in the learned potential PET-MAD", "program": "The DFT code, with UPET 0.3.1 and ASE 3.30 for the paths", "known_error": ""}, "notes": ["The barrier is the least energy, above the lowest form of one isolated vacancy, at which the hops that were found join into one network in three directions. The energy to make the vacancy, its binding to other defects, and zero-point motion are left out.", "The supercell has 128 atoms and repeats every 11.3 Å, with the crystal's lattice held. The vacancy is neutral, since the crystal comes out as a metal. If the real one has a gap, its vacancy may be charged, and have another barrier.", "The potential's own figures and the size corrections come from structures that the learned potential PET-MAD relaxed and DFT didn't. The potential was trained on r²SCAN.", "Only hops between La's own sites were tried, though in an alloy a path through another element's may be lower.", "Each energy has its own size correction, for the strain between the defect and its periodic copies, which the potential finds in a cell of 256 atoms.", "The search follows a limited number of forms and hops, and can miss a lower path.", "Fixed settings of the search for hops, unless a run says otherwise: BFGS relaxes the defect's forms to 0.015 eV/Å or for 150 steps, whichever comes first. Each hop is first relaxed halfway along, in up to 5 of the roomiest ways past the atoms in between. Only hops that may bear on a barrier, and a few more, get a band, by one of those ways. Another way gets one only if its middle lies below that band's top, so a lower way can be missed. A band starts with 5 to 9 images between its ends, and has springs of 1 eV/Å² and the improved tangent. FIRE moves it to 0.3 eV/Å or for 25 steps, and then, with its top image climbing and looser limits for the others, to 0.04 eV/Å or for 80 steps. A band that passes a resting place is split there. A top image that hasn't settled is then moved on its own, by BFGS. A hop is given up if its ends relax to other places, if over 0.12 eV/Å is left on its top image, or if an atom jumps over 2.2 Å between images. In a larger cell BFGS relaxes each form and saddle to 0.01 eV/Å or for 110 steps, with a saddle kept from moving along its unstable mode, or along its band if none is found. It counts as lost there if its fastest atom's distance to one of its 4 nearest neighbours changes by over 0.3 Å. Any band still running 120 minutes into the search is stopped, and so is any relaxation at 180 minutes.", "Fixed settings of the denser bands in PET-MAD: up to 12 hops that still have no saddle, and may decide the easiest path or the barrier that was asked for, get such bands from two starts, and keep the lower. Those have 7 to 35 images between their ends, whatever number the run has set, and springs of 5 eV/Å². FIRE moves them whole for up to 250 steps, and only then do their top images climb, by BFGS. They are given up 220 minutes into the search, and in this potential the search's other two limits on time are 180 minutes longer than usual.", "Fixed settings of DFT's correction of a hop: it takes up to 10 quasi-Newton steps, which start from the potential's force constants and move no atom over 0.2 Å. They end once the next is predicted to change the energy by under 0.02 eV, or 0.06 after the last that is allowed, and that change is added. A saddle whose first forces reach 0.15 eV/Å (rms) is also tested by a step off it, if any step is left."], "caution": "The crystal's structure or ground state is in some doubt; see the notes after the results.", "values": {"barrier_in_all_three_directions_eV": 2.39, "hops_calculated_in_DFT": [{"between": "two La sites", "length_Å": 4.01, "direction": "along ⟨101⟩", "saddle_above_the_lowest_form_eV": 1.83}, {"between": "two La sites", "length_Å": 3.98, "direction": "along a", "saddle_above_the_lowest_form_eV": 2.39}], "neighbours_of_the_moving_atom": {"at_the_limiting_saddle": "5 C at 2.49 to 2.69 Å and 4 Rh at 2.92 to 3.11 Å", "nearest_other_atom_there": "La at 3.50 Å", "nearest_C_there_had_they_not_moved": "1.97 to 2.64 Å", "nearest_C_when_it_is_on_its_lattice_site": "8 at 2.83 to 2.94 Å"}, "size_correction_in_the_barrier_eV": -0.02, "by_the_learned_potential_alone": {"barrier_in_all_three_directions_eV": 2.09, "energies_along_the_limiting_hop_without_size_correction_eV": [0.0, 0.39, 1.14, 1.73, 2.11, 1.79, 1.16, 0.37, 0.0], "limiting_hop_bows_by_Å": 0.5}}, "structure": {"cell": {"a": 3.981, "c": 15.32}, "sites": [["La", "4a", 0.1509, 0.1501, 0], ["Rh", "4a", 0.34, 0.3512, 0.5938], ["C", "4a", 0.1561, 0.6554, 0.1373], ["C", "4a", 0.3317, 0.3521, 0.4589]], "relaxed_in": "r²SCAN", "starting_structure": "a calculated one from the Materials Project"}, "ground_state": {"method": "r²SCAN", "program": "dft", "energy_above_hull_meV_per_atom": 0, "magnetic_order": "none"}, "notes_on_the_results": {"notes": ["On the potential's vacancy and saddle, r²SCAN found forces of 0.17 eV/Å (rms). Relaxing them in r²SCAN moved atoms by up to 0.08 Å. That took 1 step for the vacancy and 2 steps for the saddle.", "Of 8 candidate hops, the potential has a finished band for 3. The search dropped 4 of the 8 beforehand, for lying over about 5 eV halfway or for sliding to another resting place. With no correction for the cell's size, it has the limiting hop's top at 2.11 eV. The lowest hop that this calculation left to the potential is one of 3.98 Å along a, with its top at 2.89 eV. Those with no finished band include one of 4.73 Å in the ac plane, whose roughly relaxed middle lies at 3.77 eV.", "The easiest path, which crosses the crystal along c, takes 1.83 eV, by a calculation that rests partly on structures which only the potential relaxed.", "In the supercell the potential has 1.70 eV for the saddle that limits its own easiest path, and on the same structures, with no atom moved, a second potential, PET-OMat, has 1.56 eV.", "The remaining notes are on the crystal's structure and ground state.", "The ground state's bands, in r²SCAN, touch or overlap only slightly, and that functional can close a real gap."]}, "run_times": {"this_property": ["The learned potential PET-MAD, relaxations and nudged elastic bands for a vacancy's hops, then single points of the smaller cell in PET-OMat (127 atoms, at least 3 paths, minima and saddles relaxed again with 255 atoms): 6.1 min on 16 vCPUs (AMD EPYC).", "The learned potential PET-MAD, finite-difference Hessian to precondition DFT's steps, 3 runs (127 atoms): 2.5 to 2.6 min each on 4 vCPUs (AMD EPYC), summing to 7.7 min.", "r²SCAN single point, 9 runs (127 atoms, 36 k-points): 5.8 to 7.0 min each on 16 vCPUs (AMD EPYC), summing to 56 min.", "r²SCAN single point (127 atoms, 36 k-points): 6.0 min on 16 vCPUs (AMD EPYC).", "Together these used 19 vCPU-hours."]}}